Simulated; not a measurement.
{"formula": "BiCrSbO6", "space_group": "P4_2nm", "property": "lattice thermal conductivity", "of": {"temperature_K": 600}, "method": {"name": "the phonons' Boltzmann equation with three-phonon, four-phonon and isotope scattering but none by spins, and wave-like tunnelling between branches, on forces from r²SCAN+U", "program": "The DFT code, phono3py 4.13 and FourPhonon 1.3, with our own scripts for the force constants", "known_error": "In our test of r²SCAN near 300 K on 44 crystals that are bonded in three dimensions, it lay typically 13% above single crystals' measured values and 50% above polycrystals', and one in ten was off by a factor of 2. None of those was a metal or a magnet, or held hydrogen."}, "notes": ["Bi and Sb are ordered here on sites with like surroundings, over which a real sample may mix them at random. The conductivity is the ordered model's. Scattering by disorder is left out, so the disordered alloy's may be several times lower, above all where it mixes unlike masses.", "The conductivity is a mean over directions, for the perfect lattice as it is at 0 K, whether or not that survives to this temperature.", "The force constants were fitted to the forces in 40 randomly displaced supercells, without the long-range forces of Born charges, for which the crystal's gap in r²SCAN+U is too narrow.", "The strongest bonds set the cubic forces' share, which says little of a loosely held atom.", "The carriers' medians are weighted by the heat that each mode carries, and that of the free path needn't be the product of the other two. These medians follow whichever modes still carry the heat, so more scattering can raise them.", "Branches are counted from the lowest at each wavevector.", "The phonons' mesh has 405 wavevectors, and a listed mode's share of the heat is that of all its equivalent wavevectors together. The modes nearest Γ also stand for the longer waves that the mesh misses, so their shares, and those of the lowest frequencies, depend on the mesh.", "Tunnelling between branches is in the conductivity, and is left out of the shares of the heat and of the medians.", "The heat capacity and the diffusivity too are the vibrations' alone.", "Wavevectors q are in the reciprocal axes of the conventional cell.", "The vibrations are calculated without spin–orbit coupling, which can shift them with such heavy atoms.", "The remaining notes are on the crystal's structure and ground state.", "A non-collinear magnetic order, of which none was calculated, may be lower.", "In our tests on oxides, the gap in r²SCAN with a U missed measured ones by 0.5 eV on average, and was about as often too wide as too narrow.", "r²SCAN+U can choose the wrong magnetic order, or give one to a crystal that really has none."], "caution": "The crystal's structure or ground state is in some doubt; see the notes after the results.", "values": {"conductivity_W_per_m_K": 4.1, "conductivity_by_axis_W_per_m_K": {"a": 4.2, "b": 4.2, "c": 3.9}, "isotopically_pure_conductivity_W_per_m_K": 4.1, "conductivity_in_100_nm_grains_W_per_m_K": 3.1, "conductivity_by_axis_within_one_100_nm_grain_W_per_m_K": {"a": 3.2, "b": 3.2, "c": 2.7}, "frequency_below_which_heat_is_carried_in_100_nm_grains_cm-1": {"50%": 76, "90%": 221}, "percent_of_heat_by_the_lowest_three_branches_in_100_nm_grains": 57, "lattice_thermal_diffusivity_mm2_per_s": 1.3, "isochoric_heat_capacity_MJ_per_m3_K": 3.16, "heat_carriers": {"median_free_path_nm": 20, "median_speed_km_per_s": 2.8, "median_lifetime_ps": 6.6, "percent_of_heat_capacity_that_carries_half_the_heat": 0.65}, "frequency_below_which_heat_is_carried_cm-1": {"50%": 62, "90%": 186}, "percent_of_heat_by_frequency_cm-1": {"0 to 50": 37, "50 to 100": 39, "100 to 150": 10, "150 to 200": 5, "200 to 250": 3, "250 to 300": 2, "over 300": 3}, "percent_of_heat_by_branch": {"1": 28, "2": 20, "3": 19, "4": 4, "5": 9, "6": 2, "7 to 54": 18}, "modes_that_carry_the_most_heat": [{"branch": 3, "at": "q = (1/9, 0, 0)", "equivalent_wavevectors": 4, "frequency_cm-1": 43, "speed_km_per_s": 5.2, "lifetime_ps": 19, "percent_of_heat": 5.3}, {"branch": 3, "at": "q = (0, 0, 1/5)", "equivalent_wavevectors": 2, "frequency_cm-1": 51, "speed_km_per_s": 7.1, "lifetime_ps": 25, "percent_of_heat": 5.3}, {"branch": 1, "at": "q = (1/9, 0, 0)", "equivalent_wavevectors": 4, "frequency_cm-1": 25, "speed_km_per_s": 3.2, "lifetime_ps": 49, "percent_of_heat": 5.0}, {"branch": 1, "at": "q = (1/9, 0, 1/5)", "equivalent_wavevectors": 8, "frequency_cm-1": 35, "speed_km_per_s": 3.1, "lifetime_ps": 28, "percent_of_heat": 4.5}, {"branch": 2, "at": "q = (1/9, 0, 1/5)", "equivalent_wavevectors": 8, "frequency_cm-1": 41, "speed_km_per_s": 3.9, "lifetime_ps": 12, "percent_of_heat": 2.8}, {"branch": 2, "at": "q = (1/9, 1/9, 1/5)", "equivalent_wavevectors": 8, "frequency_cm-1": 50, "speed_km_per_s": 3.8, "lifetime_ps": 13, "percent_of_heat": 2.7}, {"branch": 2, "at": "q = (1/9, 0, 0)", "equivalent_wavevectors": 4, "frequency_cm-1": 36, "speed_km_per_s": 4.5, "lifetime_ps": 12, "percent_of_heat": 2.4}, {"branch": 2, "at": "q = (0, 0, 1/5)", "equivalent_wavevectors": 2, "frequency_cm-1": 22, "speed_km_per_s": 3.0, "lifetime_ps": 60, "percent_of_heat": 2.4}], "heat_capacity_weighted_anharmonic_linewidth_percent_of_frequency": 3.3, "cubic_forces_at_classical_thermal_displacements_percent_of_harmonic": 20, "four_phonon_percent_of_heat_carrying_phonons_scattering": 8, "tunnelling_percent_of_conductivity": 11}, "structure": {"cell": {"a": 4.777, "c": 9.63}, "sites": [["Bi", "2a", 0, 0, 0], ["Cr", "2a", 0, 0, 0.3305], ["Sb", "2a", 0, 0, 0.6674], ["O", "4c", 0.1752, 0.1752, 0.5001], ["O", "4c", 0.2032, 0.2032, 0.8174], ["O", "4c", 0.2028, 0.2028, 0.1816]], "relaxed_in": "r²SCAN+U (U = 1 eV on Cr)", "starting_structure": "a calculated one from the Alexandria database"}, "ground_state": {"method": "r²SCAN+U", "program": "dft", "energy_above_hull_meV_per_atom": 121, "magnetic_order": "antiferromagnetic"}, "notes_on_the_results": {"notes": ["The forces are those of the antiferromagnetic state that was calculated, at 0 K. Its spins or orbitals then have less symmetry than the crystal, so the fit averages the force constants over their domains, and misses the harmonic forces by 2.8%. Heat that the spins carry is left out, and so is their scattering of phonons. That scattering would lower the lattice's part, above all where the spins are disordered. In our test at 300 K, MnF₂, MnO and MnTe, and NiO and Fe₂O₃ with a U, came out at 0.7 to 1.4 times their measured conductivities, but Cr₂O₃ at 3.4 times.", "The conductivity would be 8% higher without four-phonon scattering, and unchanged in the relaxation-time approximation.", "Our own correction for the longest sound waves, which phono3py's mesh samples poorly, gives 14% of the conductivity.", "The grains' walls are taken to scatter every phonon. The conductivity in grains includes 0.47 W/(m K) of tunnelling, which was calculated again with the walls' scattering added to the modes' widths. The values by axis within one grain include tunnelling.", "Tunnelling isn't calculated again for the mean values without four-phonon scattering and with one isotope of each element, but is held at 0.47 W/(m K).", "By the fitted force constants, the lowest optical mode at Γ is 66 cm⁻¹, moving the atoms mostly perpendicular to c, with 80% of its kinetic energy on Bi and 13% on Sb; and the lowest mode of the waves that double the cell, at Z, is 44 cm⁻¹, moving the atoms mostly perpendicular to c, with 65% of its kinetic energy on Bi, 17% on Sb and 12% on O. A mode can be low because its atoms are heavy, so these shares needn't show which atom is held most loosely.", "A separate calculation of its harmonic spectrum, by frozen waves, found no imaginary mode at its own wavevectors.", "The remaining notes are on the crystal's structure and ground state.", "The ground state's band edges weren't searched for again with spin–orbit coupling, so its gap with that may be too wide."]}, "run_times": {"this_property": ["Drawing of randomly displaced supercells: 2 s on 4 vCPUs (AMD EPYC).", "r²SCAN+U single point, 44 runs (spin-polarised): from 2.3 min (108 atoms, 18 k-points) to 17 min (180 atoms, 32 k-points) on 16 vCPUs (AMD EPYC), summing to 4.5 h.", "phono3py and FourPhonon, phonon Boltzmann transport with three-phonon scattering and randomly sampled four-phonon processes, after a fit of force constants to given forces (18 atoms, 405 three-phonon q-points): 3.2 min on 16 vCPUs (AMD EPYC).", "Together these used 74 vCPU-hours."]}}